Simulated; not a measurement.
{"formula": "Cs2RbK2ReO6", "space_group": "C2/m", "property": "relaxed structure and formation energy", "method": {"name": "r²SCAN", "program": "dft", "known_error": "On oxides and halides in our tests, it missed measured formation enthalpies by 0.07 eV per atom and volumes by 1% on average. Its competing phases and elements may have used any of our builds. Put on one zero, their energies agreed within 0.13 meV per atom in nine of ten, but about one magnetic run in fifty ended in another state."}, "notes": ["A learned potential took the relaxation's first steps, and DFT finished it. No distortion of lower symmetry was looked for, except any that an order of spins or orbitals brings, so the crystal may be unstable against one.", "The values with spin–orbit coupling rest on a further run, with no atom moved. All the others leave it out.", "The hull is built from a list of measured and predicted phases of these elements, in the same method. Most of those were relaxed by a learned potential and then loosely by DFT, which in a few left the potential's cell as it was.", "In our tests the cohesive energies of 22 transition metals missed by 0.4 eV per atom on average, and a compound carries its elements' errors in proportion.", "A label such as O1 counts that element's sites, in the structure's order.", "Our list of phases has no other structure of this formula, so none was compared.", "The gap in r²SCAN is typically 20 to 30% too narrow, by our tests."], "values": {"formation_energy_eV_per_atom": -1.793, "energy_above_hull_meV_per_atom": 8, "cohesive_energy_eV_per_atom": 4.16, "band_gap_eV": 2.64, "gap_is_direct": false, "least_direct_gap_eV": 2.66, "density_g_per_cm3": 5.22, "volume_Å3_per_atom": 18.87, "magnetic_order": "none", "formation_energy_with_spin_orbit_eV_per_atom": -1.788, "band_gap_with_spin_orbit_eV": 2.59, "least_direct_gap_with_spin_orbit_eV": 2.61, "dimensions_of_bonding": 3, "is_polar": false, "nearest_neighbours_Å": {"Re–O": 1.9, "K–O": 2.73, "Rb–O": 2.75, "Cs–O": 2.84}, "neighbours": {"Cs": "6 O (2 at 2.84, 2 at 2.87 and 2 at 3.36 Å)", "Rb": "6 O (4 at 2.75 and 2 at 3.47 Å) [4 more O at 4.15 to 4.25 Å]", "K": "6 O (4 at 2.73 and 2 at 2.76 Å)", "Re": "6 O at 1.90 Å [ReO₆ octahedron]", "O1": "1 Re at 1.90 Å, 2 K at 2.73 Å, 2 Cs at 2.84 Å and 1 Rb at 3.47 Å", "O2": "1 Re at 1.90 Å, 2 K at 2.73 and 2.76 Å, 1 Rb at 2.75 Å and 2 Cs at 2.87 and 3.36 Å"}, "shortest_distances_of_other_pairs_Å": {"Cs–Cs": 3.66, "Cs–Rb": 3.68, "K–Re": 3.72, "K–K": 3.73, "Rb–Re": 3.74, "Cs–K": 3.74, "Rb–K": 3.82, "Cs–Re": 3.86}, "lowest_mixture_of_other_formulas": [{"formula": "Rb2K3ReO6", "space_group": "C2/m", "share_of_atoms": 0.5, "formation_energy_eV_per_atom": -1.821, "structure_is_from": "OQMD"}, {"formula": "Cs5ReO6", "space_group": "C2/m", "share_of_atoms": 0.4, "formation_energy_eV_per_atom": -1.765, "structure_is_by_analogy": true}, {"formula": "K5ReO6", "space_group": "C2/m", "share_of_atoms": 0.1, "formation_energy_eV_per_atom": -1.845, "structure_is_by_analogy": true}], "energy_above_that_mixture_meV_per_atom": 8}, "structure": {"cell": {"a": 6.441, "b": 11.252, "c": 6.664, "beta": 110.33}, "sites": [["Cs", "4g", 0, 0.3274, 0], ["Rb", "2a", 0, 0, 0], ["K", "4h", 0, 0.1663, 0.5], ["Re", "2d", 0, 0.5, 0.5], ["O", "4i", 0.3215, 0, 0.6756], ["O", "8j", 0.1838, 0.3808, 0.6748]], "relaxed_in": "r²SCAN", "before_relaxation": {"source": "a calculated one from the Open Quantum Materials Database", "space_group": "C2/m", "cell": {"a": 6.425, "b": 11.26, "c": 6.625, "beta": 109.99}, "sites": [["Cs", "4g", 0, 0.3263, 0], ["Rb", "2a", 0, 0, 0], ["K", "4h", 0, 0.1659, 0.5], ["Re", "2d", 0, 0.5, 0.5], ["O", "4i", 0.3182, 0, 0.6796], ["O", "8j", 0.1861, 0.3792, 0.6772]]}}, "notes_on_the_results": {"notes": ["The formation energy is relative to bcc Cs, bcc Rb, bcc K, hcp Re and O₂ molecules.", "No moments survive from a start with parallel spins.", "The band gap is indirect, from a point near k = (0.28, 1, 0.14) to the zone-boundary point k = (0, 1, 0). The least direct gap lies at the zone-boundary point k = (0, 1, 0). Here k is in the reciprocal axes of the conventional cell."]}, "run_times": {"relaxation_and_ground_state": ["The learned potential PET-MAD, first guess at the structure, which DFT may not use (12 atoms): 17 s on 4 vCPUs (AMD EPYC).", "r²SCAN single point, 3 runs (12 atoms): from 4 s (3×3×3 k-mesh) to 10 s (180 k-points) on 4 vCPUs (AMD EPYC), summing to 24 s.", "r²SCAN relaxation (12 atoms, 36 k-points, 5 steps): 9 s on 4 vCPUs (AMD EPYC).", "r²SCAN single point with band energies (12 atoms, 36 k-points, bands at 98 k-points): 8 s on 16 vCPUs (AMD EPYC).", "r²SCAN single point with band energies, 2 runs (12 atoms, 36 k-points): 5 s (bands at 11 k-points) and 8 s (bands at 32 k-points) on 4 vCPUs (AMD EPYC).", "r²SCAN+SOC single point with band energies (12 atoms, 3×3×3 k-mesh, bands at 11 k-points): 11 s on 16 vCPUs (Intel Xeon).", "Together these used 9.3 vCPU-minutes."]}}